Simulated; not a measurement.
{"formula": "ScZr2TaC4", "space_group": "P2/m", "property": "plasma frequency and Fermi velocity", "method": {"name": "r²SCAN", "program": "The DFT code and BoltzTraP2 26.3.1", "known_error": "In our tests on 28 metals, its plasma frequencies missed the measured ones by 13% in the median and were mostly too high, most of all in the magnets Fe and FeSn, at 1.7 and 2.6 times the measured."}, "notes": ["BoltzTraP2 interpolated the bands from 4054 irreducible k-points. The sums over the Fermi surface are at 300 K, without spin–orbit coupling. The plasma frequency is Drude's, unscreened. All electrons are taken to have one mean free path λ, which isn't calculated. Correlations that make electrons heavier are left out."], "structure": {"cell": {"a": 5.644, "b": 3.269, "c": 5.67, "beta": 109.26}, "sites": [["Sc", "1a", 0, 0, 0], ["Zr", "1e", 0.5, 0.5, 0], ["Zr", "1g", 0.5, 0, 0.5], ["Ta", "1f", 0, 0.5, 0.5], ["C", "2m", 0.2397, 0, 0.7401], ["C", "2n", 0.2451, 0.5, 0.2579]], "relaxed_in": "r²SCAN", "starting_structure": "a calculated one from the Alexandria database"}, "values": {"plasma_frequency_eV": 3.34, "rms_fermi_velocity_1e5_m_per_s": 6.16, "resistivity_times_mean_free_path_1e-16_ohm_m2": 28.2, "lowest_plasma_frequency_eV": 3.29, "highest_plasma_frequency_eV": 3.44, "resistivity_times_mean_free_path_along_best_axis_1e-16_ohm_m2": 25.9, "resistivity_times_mean_free_path_along_worst_axis_1e-16_ohm_m2": 29.6}, "ground_state": {"method": "r²SCAN", "program": "dft", "energy_above_hull_meV_per_atom": 29, "magnetic_order": "none"}, "notes_on_the_results": {"notes": ["The plasma frequency is 3.44 eV at 10° from a, 3.30 along b and 3.29 at 10° from the normal to the ab plane, with a root mean square of 3.34. On their own k-mesh, these sums have 0.14 states per eV and atom at the Fermi level.", "The resistivity times λ is 25.9 × 10⁻¹⁶ Ω m² at 17° from a, 29.5 at 17° from the normal to the ab plane and 29.6 along b, with a harmonic mean of 28.2."]}, "run_times": {"this_property": ["r²SCAN single point with band energies, 8 runs (8 atoms, 420 k-points): from 7 s (bands at 320 k-points) to 19 s (bands at 2,027 k-points) on 16 vCPUs (AMD EPYC), summing to 92 s.", "BoltzTraP2, band interpolation and Boltzmann transport, 3 runs (8 atoms, 6 bands): from 8 s (200 irreducible k-points) to 16 s (1,456 irreducible k-points) on 4 vCPUs (AMD EPYC), summing to 33 s.", "BoltzTraP2, band interpolation and Boltzmann transport (8 atoms, 6 bands, 4,054 irreducible k-points): 41 s on 32 vCPUs (AMD EPYC).", "Together these used 49 vCPU-minutes."]}}